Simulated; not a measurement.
{"material": "LaSi₂ on CdZnTe₂(001)", "family": "semiconductors under one contact", "design": {"semiconductor": "CdZnTe2", "face": "(001)", "contact": "LaSi2"}, "name": "LaSi₂ on CdZnTe₂(001)", "semiconductor": "CdZnTe2", "semiconductor_face": "(001)", "contact": "LaSi2", "contact_structure": "ThSi₂ type", "contact_space_group": "I4_1/amd", "spin": "none, so any magnetic order is left out", "terminating_element": null, "segregated_element": null, "method": "Periodic cells of alternating semiconductor and contact, each with two interfaces and its own orientation of the contact, which takes the strain. The learned potential PET-MAD chose each cell's endings and arrangement. Our DFT code then relaxed all but the semiconductor's middle in r²SCAN (PAW, 480 eV). A barrier joins r²SCAN's Fermi level to the bulk's HSE06 band edges through the electrostatic potential in that middle, with spin–orbit coupling in the valence edge. It and the interface energy are means of the cell's two interfaces. The interface energy is against the bulk semiconductor and the strained contact, whose strain energy is the learned potential's, at the chemical potentials given, which are in the middle of any range that is left free, and against the pure element for any added atoms. That with no reservoir has each cell at the potentials that favour it least, of those that the two crystals allow with the difference between the two mixed elements held as given. A relaxation has settled once its forces are under 0.12 eV/Å and the next step promises under 0.03 eV, or once they are under 0.35 eV/Å and two steps have gained under 0.03 eV.", "check_against_measurements": {"summary": "The calculated electron barriers were compared with 84 published values, for cleanly laid metals and a few silicides on 16 semiconductors, and their difference between two semiconductors under one contact was 0.42 eV off (root mean square), or 0.38 eV without two partly finished cases. Diamond, SiC, GaN and ZnO were then set aside, as their barriers had been 0.6 to 1.2 eV off in separate checks of changing the contact, and on the other eleven it was 0.30 eV off, against 0.58 eV for predicting none, with barriers that were 0.16 eV too low on average, and nearly 0.4 eV on ZnS, ZnTe and CdTe. The difference between two contacts on one III–V crystal was worse than predicting none, and so was that between two nitrides or other such compounds on Si or Ge. On Ge, counting a later comparison, six of the seven contacts that were calculated under 0.35 eV measure 0.49 to 0.60. The ordered alloys, InAs, GaSb, AlSb, AlP, BP, BAs, BeTe, CdSe, the polar faces of CdS, compound contacts on any of these but Si and Ge, hole barriers, interface energies and the effect of changing the face are unchecked.", "properties": {"electron barrier": {"bar": "missed, with an error in a change of 0.42 eV, against a bar of 0.40 and 1.50 for predicting no change, once two partly finished cases are counted", "least_change_taken_as_resolved": "0.45 eV"}}, "failed": {"a barrier's change between two contacts on one III–V crystal": "an error in a change of 0.22 eV, against a bar of 0.40 and 0.17 for predicting no change", "a barrier's change between two nitrides or other such compounds on Si or Ge": "an error in a change of 0.36 eV, against a bar of 0.40 and 0.26 for predicting no change"}}, "notes": ["every interface is clean and at 0 K; the search lets the outer 3 to 4 Å of each crystal mix, which for a reactive metal can take up most or all of the contact, as that may be only 11 Å thick", "the search is short and can miss the lowest arrangement, and the barriers have no image lowering or band bending", "the k-mesh is shifted to leave out the zone's centre, so states at a band's very edge aren't sampled; a negative barrier means that the Fermi level lies in the band, and its size is rough", "VASP supplied the band edges' small steps from the k-mesh to the true extrema, and the spin–orbit shift", "the two mixed elements' chemical potentials differ as the energies of formation of CdTe and ZnTe do, or as nearly as the contact allows", "CdZnTe₂ is an ordered crystal, which stands for the alloy with equal parts", "a parent compound's calculated gap is 0.2 to 0.4 eV too narrow, so this crystal's is probably narrower than the real alloy's"], "caution": "Some of these results are doubtful; see the notes after them.", "electron_barrier_eV": 0.36, "hole_barrier_eV": 1.11, "hse06_band_gap_eV": 1.48, "interface_energy_J_per_m2": -0.74, "interface_energy_with_no_reservoir_J_per_m2": 0.45, "values_are": "means over the cells", "cells_without_a_result": 0, "barrier_standard_error_eV": 0.69, "barrier_standard_error_is": "from the difference between a cell's two interfaces", "chemical_potentials_against_the_elements_eV": {"Cd": -0.56, "Zn": -0.56, "Te": -0.56, "La": -1.06, "Si": -0.53}, "cells": [{"contact_face": "(001)", "contact_strains_percent": [2.1, 2.1], "area_angstrom2": 39.9, "formula": "Cd8La14Si20Te19Zn8", "electron_barrier_eV": 0.36, "hole_barrier_eV": 1.11, "interface_energy_J_per_m2": -0.74, "rough_electron_barriers_at_the_semiconductors_upper_and_lower_faces_from_the_field_in_its_middle_eV": [-0.33, 1.06], "depth_of_the_deepest_atom_whose_bonding_differs_from_the_bulks_angstrom": 3.4, "k_mesh": [4, 4, 1], "largest_force_eV_per_angstrom": 0.084, "relaxation_settled": true, "thickest_mixed_layer_angstrom": 1.5, "contact_atoms": 34, "contact_atoms_over_3.6_angstrom_from_the_semiconductors": 27, "structure_from_the_learned_potential": {"lattice_angstrom": [[4.468, 4.468, 0.0], [-4.468, 4.468, 0.0], [-0.006, 2.127, 48.701]], "species": ["Si", "Si", "Si", "Si", "La", "La", "Te", "Te", "Cd", "La", "Cd", "Te", "Te", "Zn", "Zn", "Te", "Te", "Cd", "Cd", "Te", "Te", "Zn", "Zn", "Te", "Te", "Cd", "Cd", "Te", "Te", "Zn", "Zn", "Te", "Te", "Cd", "Cd", "Te", "Te", "Zn", "Zn", "Te", "Te", "La", "Te", "La", "La", "Si", "Si", "Si", "Si", "La", "La", "Si", "Si", "Si", "Si", "La", "La", "Si", "Si", "Si", "Si", "La", "La", "Si", "Si", "Si", "Si", "La", "La"], "cartesian_positions_angstrom": [[0.01, 0.1, -17.836], [0.015, 4.568, -17.836], [0.016, 6.801, -16.682], [0.025, 2.335, -16.684], [2.247, 4.532, -15.617], [-2.22, 4.608, -15.622], [0.08, 0.114, -13.099], [-0.043, 4.571, -13.097], [2.284, 2.335, -13.056], [2.236, 6.664, -11.779], [2.218, 3.519, -10.334], [0.134, 6.676, -9.346], [-0.153, 2.207, -9.333], [0.034, -0.02, -7.841], [-0.029, 4.453, -7.841], [2.234, 4.468, -6.376], [-2.234, 4.468, -6.376], [2.234, 2.234, -4.653], [2.234, 6.702, -4.653], [0.0, 6.702, -2.929], [0.0, 2.234, -2.929], [0.0, 0.0, -1.464], [0.0, 4.468, -1.464], [2.234, 4.468, 0.0], [-2.234, 4.468, 0.0], [2.234, 2.234, 1.724], [2.234, 6.702, 1.724], [0.0, 6.702, 3.447], [0.0, 2.234, 3.447], [0.0, 0.0, 4.912], [0.0, 4.468, 4.912], [2.234, 4.468, 6.376], [-2.234, 4.468, 6.376], [2.338, 2.234, 8.065], [2.142, 6.702, 8.064], [0.005, 2.211, 9.656], [0.005, 6.68, 9.952], [0.01, 0.181, 11.252], [0.009, 4.237, 11.252], [2.24, 4.446, 12.767], [-2.225, 4.446, 12.769], [0.008, 6.681, 13.526], [-0.001, 2.213, 15.041], [-2.239, 4.446, 16.174], [2.238, 4.444, 16.174], [0.003, 6.668, 16.674], [-0.001, 2.21, 17.566], [-0.002, 4.584, 18.307], [0.001, 8.781, 18.315], [2.175, 6.688, 19.525], [-2.176, 6.686, 19.526], [0.002, 4.442, 20.674], [0.001, 8.934, 20.678], [-2.233, 4.453, 21.744], [2.235, 4.456, 21.744], [0.006, 6.687, 22.918], [0.006, 2.221, 22.916], [-2.23, 4.455, 24.083], [2.238, 4.454, 24.083], [-2.225, 6.69, 25.133], [2.242, 6.691, 25.132], [0.004, 8.925, 26.309], [0.004, 4.458, 26.309], [-2.226, 6.69, 27.47], [2.241, 6.695, 27.469], [0.006, 2.224, 28.513], [0.009, 6.692, 28.513], [2.246, 4.46, 29.724], [-2.222, 4.46, 29.736]]}, "structure_relaxed_in_r2scan": {"lattice_angstrom": [[4.468, 4.468, 0.0], [-4.468, 4.468, 0.0], [-0.008, 2.109, 48.657]], "species": ["Si", "Si", "Si", "Si", "La", "La", "Te", "Te", "Cd", "La", "Cd", "Te", "Te", "Zn", "Zn", "Te", "Te", "Cd", "Cd", "Te", "Te", "Zn", "Zn", "Te", "Te", "Cd", "Cd", "Te", "Te", "Zn", "Zn", "Te", "Te", "Cd", "Cd", "Te", "Te", "Zn", "Zn", "Te", "Te", "La", "Te", "La", "La", "Si", "Si", "Si", "Si", "La", "La", "Si", "Si", "Si", "Si", "La", "La", "Si", "Si", "Si", "Si", "La", "La", "Si", "Si", "Si", "Si", "La", "La"], "cartesian_positions_angstrom": [[0.017, 0.105, -17.862], [0.01, 4.574, -17.867], [0.024, 6.805, -16.69], [0.008, 2.342, -16.693], [2.247, 4.53, -15.584], [-2.219, 4.644, -15.596], [0.047, 0.126, -13.082], [-0.005, 4.587, -13.082], [2.278, 2.349, -13.207], [2.243, 6.716, -11.743], [2.225, 3.587, -10.437], [0.096, 6.658, -9.326], [-0.099, 2.19, -9.315], [0.029, -0.05, -7.855], [-0.028, 4.425, -7.854], [2.234, 4.468, -6.376], [-2.234, 4.468, -6.376], [2.234, 2.234, -4.653], [2.234, 6.702, -4.653], [0.0, 6.702, -2.929], [0.0, 2.234, -2.929], [0.0, 0.0, -1.464], [0.0, 4.468, -1.464], [2.234, 4.468, 0.0], [-2.234, 4.468, 0.0], [2.234, 2.234, 1.724], [2.234, 6.702, 1.724], [0.0, 6.702, 3.447], [0.0, 2.234, 3.447], [0.0, 0.0, 4.912], [0.0, 4.468, 4.912], [2.234, 4.468, 6.376], [-2.234, 4.468, 6.376], [2.351, 2.234, 8.085], [2.124, 6.701, 8.086], [0.004, 2.22, 9.664], [0.004, 6.689, 9.98], [0.006, 0.196, 11.274], [0.005, 4.242, 11.275], [2.239, 4.452, 12.78], [-2.228, 4.453, 12.781], [0.006, 6.686, 13.682], [0.005, 2.219, 15.031], [-2.228, 4.453, 16.213], [2.239, 4.453, 16.213], [0.006, 6.686, 16.696], [0.005, 2.219, 17.546], [0.006, 4.646, 18.294], [0.006, 8.725, 18.294], [2.197, 6.686, 19.549], [-2.186, 6.685, 19.548], [0.006, 4.429, 20.61], [0.006, 8.943, 20.61], [-2.227, 4.453, 21.735], [2.24, 4.452, 21.735], [0.006, 6.686, 22.879], [0.008, 2.218, 22.886], [-2.23, 4.454, 24.026], [2.238, 4.452, 24.026], [-2.222, 6.688, 25.114], [2.24, 6.686, 25.116], [0.007, 8.92, 26.257], [0.005, 4.453, 26.256], [-2.231, 6.688, 27.4], [2.245, 6.692, 27.401], [0.005, 2.219, 28.494], [0.008, 6.686, 28.49], [2.242, 4.454, 29.653], [-2.226, 4.45, 29.664]]}}], "notes_on_the_results": {"notes": ["in cell 1 the two interfaces together are rich in the semiconductor's anions, as the search could choose among a face's endings and add atoms; a real contact with fewer to draw on could have another barrier", "at electron barriers under 0.16 eV the Fermi level is inside r²SCAN's own conduction band, whose electrons may hold the barrier up", "a negative interface energy may mean that the two crystals gain by reacting, or may come from where a free chemical potential was put in its range. The barrier is that of the arrangements found, and another search could give a different one", "the search could add or remove atoms at the chemical potentials given, as if from a reservoir, and the interface energy includes what that gained; had the two crystals been their only source, with pure elements left over or the alloy's proportions shifted, the same cells would give 0.45 J/m², or less if those elements reacted in turn", "along (001) this ordered alloy is a stack of pure planes, and the search tried only three of each face's four endings, so which parent compound's layer meets the contact, and a surplus of up to a plane, may come from that limit or from only a slight preference"]}, "run_times": ["structure search with the learned potential PET-MAD (69 atoms): 441 s on 16 vCPUs (AMD EPYC).", "r²SCAN relaxation in our DFT code (69 atoms): 111 s on 16 vCPUs (AMD EPYC).", "r²SCAN single point in our DFT code (69 atoms): 134 s on 16 vCPUs (AMD EPYC)."]}